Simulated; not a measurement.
{"formula": "Ca2Ni3PdSb4", "space_group": "P-4m2", "property": "Bader charges", "method": {"name": "r²SCAN, with Bader's analysis of the density", "program": "our DFT code", "known_error": "In our tests on over 100 crystals, our DFT code's and VASP's mean charges of an element differed by 0.01 e in the median, and by about 0.3 e at most, in perchlorates, where our DFT code's match a calculation with all the electrons."}, "notes": ["Sites are numbered by element in the order of the structure's list, and are given only where an element's atoms differ by 0.05 e or more.", "A Bader charge is not an oxidation state: in a salt it's usually smaller, and in an alloy it also counts how the atoms share the space.", "Our own script averages the atoms' charges, and gives any maximum of the density on a bond between two like atoms of a non-metal or metalloid to those atoms.", "Electrons between the atoms, as in an electride, count as an atom's unless the density has a maximum there.", "The values leave out spin–orbit coupling."], "structure": {"cell": {"a": 4.464, "c": 10.219}, "sites": [["Ca", "2g", 0, 0.5, 0.2417], ["Ni", "1a", 0, 0, 0], ["Ni", "2g", 0, 0.5, 0.6212], ["Pd", "1b", 0.5, 0.5, 0], ["Sb", "1c", 0.5, 0.5, 0.5], ["Sb", "1d", 0, 0, 0.5], ["Sb", "2g", 0, 0.5, 0.8639]], "relaxed_in": "r²SCAN", "starting_structure": "a calculated one from the Alexandria database"}, "values": {"mean_charges_e": {"Ca": 1.43, "Ni": -0.38, "Pd": -0.67, "Sb": -0.26}, "charges_of_unlike_sites_e": {"Ni1": -0.23, "Ni2": -0.46, "Sb1": -0.18, "Sb2": -0.18, "Sb3": -0.35}, "mean_basin_volumes_Å3": {"Ca": 14.4, "Ni": 16.3, "Pd": 21.2, "Sb": 26.2}}, "ground_state": {"method": "r²SCAN", "program": "our DFT code", "energy_above_hull_meV_per_atom": 36, "magnetic_order": "none"}, "run_times": {"this_property": ["Our DFT code, r²SCAN single point with Bader charges (10 atoms, 432 k-points): 63 s on 4 vCPUs (AMD EPYC)."]}}